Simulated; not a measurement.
{"formula": "RbAgYBr5", "space_group": "C2/c", "property": "electric field gradients and quadrupole couplings", "method": {"name": "r²SCAN+rVV10", "program": "dft", "known_error": "In our tests on 74 crystals, 83 quadrupole couplings of various elements lay typically 10% from the measured ones, and within 25% four times in five, though small ones can be far off."}, "notes": ["The gradients are for atoms at rest. Vzz is the tensor's principal value of largest size. A coupling is the size of eQVzz/h, for the isotope's tabulated quadrupole moment Q (Stone, IAEA, INDC(NDS)-0833, 2021). A site's number counts its element's sites in the structure's order.", "The remaining notes are on the crystal's structure and ground state.", "r²SCAN+rVV10 puts Cu's and Ag's filled d levels too high, so such a compound's gap is typically 1 to 2 eV too narrow, and can close."], "caution": "Some of these results are doubtful; see the notes after them.", "values": {"sites": {"Rb": {"Vzz_1e21_V_per_m2": -3.46, "asymmetry": 0.82, "isotope": "87Rb", "quadrupole_coupling_size_MHz": 11.2, "highest_NQR_line_MHz": 6.18}, "Ag": {"Vzz_1e21_V_per_m2": -3.55, "asymmetry": 0.87}, "Y": {"Vzz_1e21_V_per_m2": 3.16, "asymmetry": 0.83}, "Br1": {"Vzz_1e21_V_per_m2": 12.1, "asymmetry": 0.6, "Vzz_axis": "at 24° to its shortest bond (to Y)", "isotope": "79Br", "quadrupole_coupling_size_MHz": 90.7, "highest_NQR_line_MHz": 47.9}, "Br2": {"Vzz_1e21_V_per_m2": 13.2, "asymmetry": 0.22, "Vzz_axis": "at 26° to its shortest bond (to Ag)", "isotope": "79Br", "quadrupole_coupling_size_MHz": 98.8, "highest_NQR_line_MHz": 49.8}, "Br3": {"Vzz_1e21_V_per_m2": 14.1, "asymmetry": 0.69, "Vzz_axis": "at 17° to its shortest bond (to Ag)", "isotope": "79Br", "quadrupole_coupling_size_MHz": 105, "highest_NQR_line_MHz": 56.7}}}, "structure": {"cell": {"a": 8.934, "b": 12.568, "c": 10.269, "beta": 107.94}, "sites": [["Rb", "4e", 0, 0.3631, 0.25], ["Ag", "4e", 0, 0.6718, 0.25], ["Y", "4a", 0, 0, 0], ["Br", "4e", 0, 0.0885, 0.25], ["Br", "8f", 0.1207, 0.1961, 0.6037], ["Br", "8f", 0.1919, 0.4311, 0.9668]], "relaxed_in": "r²SCAN+rVV10", "starting_structure": "a calculated one from the Alexandria database"}, "ground_state": {"method": "r²SCAN+rVV10", "program": "dft", "energy_above_hull_meV_per_atom": 48, "magnetic_order": "none"}, "notes_on_the_results": {"notes": ["By Löwdin's projections, Br1's p orbital along the axis of Vzz holds 1.73 electrons, and the two across it 1.86 each on average; Br2's p orbital along the axis of Vzz holds 1.78 electrons, and the two across it 1.88 each on average; Br3's p orbital along the axis of Vzz holds 1.77 electrons, and the two across it 1.89 each on average. These counts move charge from anions to cations, so they compare only between sites with like neighbours, and to about 0.03 electron. In our tests an imbalance of under 0.2 electron followed the gradient poorly.", "Where the asymmetry is near 1, Vzz's sign and axis say little."]}, "run_times": {"this_property": ["r²SCAN+rVV10 single point with electric field gradients (16 atoms, 84 k-points): 6 s on 16 vCPUs (AMD EPYC).", "r²SCAN+rVV10 single point (16 atoms, 84 k-points): 22 s on 16 vCPUs (Intel Xeon).", "Together these used 7.5 vCPU-minutes."]}}